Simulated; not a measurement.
{"formula": "HfCoC", "space_group": "P-62m", "property": "electric field gradients and quadrupole couplings", "method": {"name": "r²SCAN", "program": "dft", "known_error": "In our tests on 74 crystals, none a known magnet or with a U, 83 quadrupole couplings lay typically 10% from the measured ones, but small ones can be far off, and in four salts with nearly degenerate d orbitals Fe's Mössbauer splittings were mostly 1.6 to 3 times too large."}, "notes": ["The gradients are for atoms at rest. Vzz is the tensor's principal value of largest size. A coupling is the size of eQVzz/h, for the isotope's tabulated quadrupole moment Q (Stone, IAEA, INDC(NDS)-0833, 2021). A site's number counts its element's sites in the structure's order.", "Spin–orbit coupling is left out, which can move the gradients at and beside Hf. In our tests it moved some heavy elements' by next to nothing, and Bi's in Bi₂Se₃ by over half.", "The gradients are those of the magnetic state, whose order, uneven filling of the orbitals or slight distortion can give a site a gradient or an asymmetry that the structure's symmetry forbids. Where it makes a site's atoms differ, the largest is given. An NQR line leaves out the hyperfine field of that order, which would split it.", "The remaining notes are on the crystal's structure and ground state.", "r²SCAN can give a metal moments that are too large, or that the real one lacks, and can choose the wrong order."], "caution": "Some of these results are doubtful; see the notes after them.", "values": {"sites": {"Hf": {"Vzz_1e21_V_per_m2": -2.57, "asymmetry": 0.03, "isotope": "177Hf", "quadrupole_coupling_size_MHz": 209, "highest_NQR_line_MHz": 44.8}, "Co": {"Vzz_1e21_V_per_m2": -0.56, "asymmetry": 0.0, "Vzz_axis": "along c", "isotope": "59Co", "quadrupole_coupling_size_MHz": 5.68, "highest_NQR_line_MHz": 1.22}, "C1": {"Vzz_1e21_V_per_m2": -0.05, "asymmetry": 0.0}, "C2": {"Vzz_1e21_V_per_m2": -1.95, "asymmetry": 0.0}}}, "structure": {"cell": {"a": 5.973, "c": 3.23}, "sites": [["Hf", "3f", 0.4073, 0, 0], ["Co", "3g", 0.7603, 0, 0.5], ["C", "1a", 0, 0, 0], ["C", "2d", "1/3", "2/3", 0.5]], "relaxed_in": "r²SCAN", "starting_structure": "a guess, made by putting other elements into a known structure and scaling its cell"}, "ground_state": {"method": "r²SCAN", "program": "dft", "energy_above_hull_meV_per_atom": 370, "magnetic_order": "antiferromagnetic"}, "notes_on_the_results": {"notes": ["By Löwdin's projections, Co's d orbitals hold 7.81 electrons, and dxy + dx²−y² − (dxz + dyz)/2 − dz² is −0.03, with z along the axis of Vzz. These counts move charge from anions to cations, so they compare only between sites with like neighbours, and to about 0.03 electron. A positive imbalance makes Vzz more positive, but uneven p orbitals, which aren't counted, often outweigh it.", "At Hf, C1 and C2, a coarser mesh of k-points may change the gradient by up to a quarter, or by 0.04 × 10²¹ V/m² where it is small."]}, "run_times": {"this_property": ["r²SCAN single point with electric field gradients, 2 runs (18 atoms, spin-polarised): 44 s (648 k-points) and 66 s (1,210 k-points) on 16 vCPUs (AMD EPYC).", "r²SCAN single point (18 atoms, 648 k-points, spin-polarised): 54 s on 16 vCPUs (AMD EPYC).", "Together these used 44 vCPU-minutes."]}}